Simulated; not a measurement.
{"formula": "Sr3Si4P6", "space_group": "P2_1/m", "property": "electric field gradients and quadrupole couplings", "method": {"name": "r²SCAN", "program": "dft", "known_error": "In our tests on 74 crystals, 83 quadrupole couplings of various elements lay typically 10% from the measured ones, and within 25% four times in five, though small ones can be far off."}, "notes": ["The gradients are for atoms at rest. Vzz is the tensor's principal value of largest size. A coupling is the size of eQVzz/h, for the isotope's tabulated quadrupole moment Q (Stone, IAEA, INDC(NDS)-0833, 2021). A site's number counts its element's sites in the structure's order."], "caution": "Some of these results are doubtful; see the notes after them.", "structure": {"cell": {"a": 7.423, "b": 7.205, "c": 11.153, "beta": 99.62}, "sites": [["Sr", "2e", 0.0025, 0.25, 0.0119], ["Sr", "2e", 0.4143, 0.25, 0.6546], ["Sr", "2e", 0.9087, 0.25, 0.6413], ["Si", "2e", 0.3217, 0.25, 0.3054], ["Si", "2e", 0.8312, 0.25, 0.3061], ["Si", "4f", 0.4765, 0.5773, 0.9067], ["P", "2e", 0.1083, 0.25, 0.428], ["P", "2e", 0.6049, 0.25, 0.4237], ["P", "4f", 0.1957, 0.0011, 0.8151], ["P", "4f", 0.2879, 0.5009, 0.1842]], "relaxed_in": "r²SCAN", "starting_structure": "a guess, made by putting other elements into another crystal's structure, and relaxing or resizing it with learned potentials"}, "values": {"sites": {"Sr1": {"Vzz_1e21_V_per_m2": -1.22, "asymmetry": 0.55, "Vzz_axis": "at 52° to its shortest bond (to P)", "isotope": "87Sr", "quadrupole_coupling_size_MHz": 9.02, "highest_NQR_line_MHz": 1.47}, "Sr2": {"Vzz_1e21_V_per_m2": 0.97, "asymmetry": 0.51, "Vzz_axis": "along b", "isotope": "87Sr", "quadrupole_coupling_size_MHz": 7.13, "highest_NQR_line_MHz": 1.16}, "Sr3": {"Vzz_1e21_V_per_m2": 1.97, "asymmetry": 0.51, "Vzz_axis": "along b", "isotope": "87Sr", "quadrupole_coupling_size_MHz": 14.5, "highest_NQR_line_MHz": 2.37}, "Si1": {"Vzz_1e21_V_per_m2": 0.56, "asymmetry": 0.71}, "Si2": {"Vzz_1e21_V_per_m2": 0.51, "asymmetry": 0.87}, "Si3": {"Vzz_1e21_V_per_m2": -1.74, "asymmetry": 0.29}, "P1": {"Vzz_1e21_V_per_m2": 6.77, "asymmetry": 0.78}, "P2": {"Vzz_1e21_V_per_m2": -7.05, "asymmetry": 0.96}, "P3": {"Vzz_1e21_V_per_m2": -6.24, "asymmetry": 0.58}, "P4": {"Vzz_1e21_V_per_m2": -6.21, "asymmetry": 0.59}}}, "ground_state": {"method": "r²SCAN", "program": "dft", "energy_above_hull_meV_per_atom": 3, "magnetic_order": "none"}, "notes_on_the_results": {"notes": ["Where the asymmetry is near 1, Vzz's sign and axis say little.", "The remaining notes are on the crystal's structure and ground state.", "At its size, the gap in r²SCAN is typically 20 to 40% too narrow, by our tests, and can be under half the real one."]}, "run_times": {"this_property": ["r²SCAN single point with electric field gradients (26 atoms, 75 k-points): 10 s on 16 vCPUs (AMD EPYC)."]}}